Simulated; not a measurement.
{"formula": "KPdPSe4", "space_group": "I4/mcm", "property": "orbital make-up of the electronic states", "method": {"name": "r²SCAN+rVV10, with Löwdin's projections of the states", "program": "our DFT code", "known_error": "In our tests on 61 crystals, our DFT code and VASP agreed within 0.05 eV on a centre and 1 point on a share nine times in ten, but another choice of orbitals often changes a share by 10 to 60% of itself, and typically moves a centre by 0.1 eV, or by 0.3 for an early metal's d and 0.7 for a metal's p."}, "notes": ["Our DFT code projects the states on free atoms' orbitals, made orthogonal by Löwdin's method, and our own script averages over energy, so counts and shares are approximate.", "A shell's centre is the mean energy of the middle 80% of its filled states, over all its element's atoms, and its marks are the means around their 10% and 90% points. Its count includes its share of the bonds, so a formally empty shell has one too.", "Energies are from the valence-band top, and states are counted down to −12 eV, or −17 for K 3p, P 3p and Se 4p. A shell may have gaps between its marks, so its centre is a mean and needn't be a level. Weight in a distant band can pull a mark far out, and the centre too.", "The shares of the highest filled and the lowest empty state are means over any states that are degenerate with them. Those within 0.3 eV can differ, since a flatter band nearby can outweigh that state.", "The rest of the states lies in shells that aren't named, such as most elements' outer s, or in no orbital, as between the atoms. Most metals' empty p shells aren't projected on, so their neighbours' counts and shares take in part of that weight.", "These states are calculated without spin–orbit coupling, which would split Se 4p.", "The remaining notes are on the crystal's structure and ground state.", "The gap in r²SCAN+rVV10 is typically 20 to 30% too narrow, by our tests."], "values": {"filled_shells": {"K 3p": {"electrons_per_atom": 6.0, "centre_eV": -13.33, "lower_mark_eV": -13.6, "upper_mark_eV": -12.9}, "Pd 4d": {"electrons_per_atom": 9.0, "centre_eV": -2.14, "lower_mark_eV": -4.3, "upper_mark_eV": -0.6}, "P 3p": {"electrons_per_atom": 2.9, "centre_eV": null, "lower_mark_eV": null, "upper_mark_eV": -3.6}, "Se 4p": {"electrons_per_atom": 4.5, "centre_eV": -2.64, "lower_mark_eV": -5.8, "upper_mark_eV": -0.6}}, "shares_within_0.3_eV_of_the_valence_band_top_percent": {"Se 4p": 68, "Pd 4d": 30, "the rest": 1}, "shares_within_0.3_eV_of_the_conduction_band_bottom_percent": {"Se 4p": 56, "Pd 4d": 33, "P 3p": 1, "the rest": 11}, "shares_of_the_highest_filled_state_percent": {"Se 4p": 72, "Pd 4d": 27, "the rest": 1}, "shares_of_the_lowest_empty_state_percent": {"Se 4p": 54, "Pd 4d": 34, "P 3p": 1, "the rest": 11}}, "structure": {"cell": {"a": 7.98, "c": 13.024}, "sites": [["K", "4a", 0, 0, 0.25], ["Pd", "4d", 0, 0.5, 0], ["P", "4b", 0, 0.5, 0.25], ["Se", "16l", 0.1477, 0.6477, 0.1376]], "relaxed_in": "r²SCAN+rVV10", "starting_structure": "a calculated one from the Open Quantum Materials Database"}, "ground_state": {"method": "r²SCAN+rVV10", "program": "our DFT code", "energy_above_hull_meV_per_atom": 14, "magnetic_order": "none"}, "notes_on_the_results": {"notes": ["Part of P 3p lies far down, among the s bands, which pull its lower mark down to −13.4 eV, and can pull its centre too, which comes out at −6.80 eV, so neither is given as a value.", "The highest energy at which K 3p holds most of the states is −13.16 eV, with no empty range between that and the next filled states."]}, "run_times": {"this_property": ["Our DFT code, r²SCAN+rVV10 single point with density of states (14 atoms, 4×4×4 k-mesh, 9×9×9 k-mesh for the density of states): 54 s on 16 vCPUs (Intel Xeon)."]}}